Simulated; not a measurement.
{"formula": "Ba2CuWO6", "space_group": "I4/mmm", "property": "surface energy and band edges", "of": {"face": "(0 0 1)", "termination": "half a plane of Ba, with O at 0.28 Å beneath it as cut"}, "method": {"name": "r²SCAN on a slab", "program": "dft", "known_error": "Magnets with a gap are untested, and on ten faces of other crystals ionisation energies were on average 0.8 eV too low in r²SCAN and 0.4 eV off in HSE06, and up to 1.7 and 1.1 too low."}, "notes": ["The slab was started in the crystal's magnetic order, and no other was tried at the face.", "The band edges are the crystal's own, and leave out the face's states in the gap.", "The moments are sizes, for each element's outermost atoms, however deep those lie. Each is within a sphere whose radius is about 0.4 of its atom's shortest bond, so a change in that bond at the face changes the value by that alone.", "The cut leaves half of one plane on each side, and a face that ends in a whole plane can have very different values.", "The cut breaks 39.1 Ba–O (2.79 to 2.94 Å) and 6.5 Cu–O (2.48 Å) bonds per nm², for the two new faces together.", "The slab's atoms weren't shaken in DFT, so any distortion that orders the orbitals at the face may have been missed. In our tests with a U on six faces whose ions have a choice of orbitals, shaking lowered two surface energies, by 12 and 23%.", "The slab is bare and stoichiometric. A learned potential (PET-OMat) chose its cut and starting positions, from which r²SCAN relaxed it, with its middle held. A reconstruction may have been missed.", "The values leave out spin–orbit coupling.", "The remaining notes are on the crystal's structure and ground state.", "A measured crystal that otherwise matches it is reported with a distortion to a lower symmetry, which the calculated one lacks.", "r²SCAN can choose the wrong magnetic order, or give one to a crystal that really has none."], "caution": "The crystal's structure or ground state is in some doubt; see the notes after the results.", "structure": {"cell": {"a": 5.543, "c": 8.779}, "sites": [["Ba", "4d", 0, 0.5, 0.25], ["Cu", "2a", 0, 0, 0], ["W", "2b", 0, 0, 0.5], ["O", "4e", 0, 0, 0.2821], ["O", "8h", 0.2536, 0.2536, 0]], "relaxed_in": "r²SCAN", "starting_structure": "a calculated one from the Materials Project", "slab": {"atoms": 100, "thickness_A": 21.9, "surface_cell": {"a": 5.54, "b": 11.09, "gamma": 90.0}}}, "values": {"surface_energy_J_per_m2": 1.01, "ionisation_energy_eV": 3.22, "electron_affinity_eV": 1.85, "gap_at_face_eV": 1.22, "empty_surface_states_below_conduction_bottom_eV": 0.16, "tensile_surface_stress_averaged_over_directions_N_per_m": 1.1, "outer_atoms_move_out_from_slab_middle_A": {"Ba": -0.39}, "moment_within_spheres_of_topmost_atoms_μB": {"Cu": 0.66}, "their_moment_within_spheres_in_the_crystal_μB": {"Cu": 0.68}}, "ground_state": {"method": "r²SCAN", "program": "dft", "energy_above_hull_meV_per_atom": 12, "magnetic_order": "antiferromagnetic"}, "notes_on_the_results": {"notes": ["A calculation of the band edges in HSE06 failed.", "The remaining notes are on the crystal's structure and ground state.", "Without a U, the gap in r²SCAN of a compound with moments on an open d shell can be several times too narrow."]}, "run_times": {"this_property": ["The learned potential PET-OMat, first guess at the structure, which DFT may not use (20 atoms): 22 s on 4 vCPUs (Intel Xeon).", "The learned potential PET-OMat, screening and relaxations of candidate slabs, 4 runs: from 50 s (at most 96 atoms, 1 face) to 6.6 min (at most 96 atoms, 9 faces) on 16 vCPUs, summing to 12 min.", "r²SCAN relaxation in a fixed cell, 6 runs (spin-polarised, cell with vacuum): from 57 s (60 atoms, 6 k-points, 5 steps) to 6.3 min (120 atoms, 12 k-points, 8 steps) on 16 vCPUs, summing to 22 min.", "r²SCAN single point, 11 runs (spin-polarised): from 27 s (20 atoms, 108 k-points) to 4.0 min (120 atoms, 15 k-points, cell with vacuum) on 16 vCPUs (AMD EPYC), summing to 18 min.", "r²SCAN single point (20 atoms, 48 k-points, spin-polarised): 50 s on 4 vCPUs (AMD EPYC).", "r²SCAN single point with band energies, 3 runs (spin-polarised, cell with vacuum): from 3.9 min (100 atoms, 8 k-points, bands at 18 k-points) to 6.1 min (120 atoms, 15 k-points, bands at 22 k-points) on 16 vCPUs (AMD EPYC), summing to 16 min.", "r²SCAN single point with band energies (20 atoms, 30 k-points, bands at 1 k-point, spin-polarised): 24 s on 4 vCPUs (AMD EPYC).", "HSE06 single point with band energies (20 atoms, 30 k-points, bands at 5 k-points, spin-polarised): 64 s on 16 vCPUs (AMD EPYC).", "HSE06 single point, 2 runs (80 atoms, spin-polarised, cell with vacuum): 2.4 h (6 k-points) and 3.3 h (4 k-points) on 32 vCPUs (AMD EPYC).", "HSE06 single point, unfinished (60 atoms, 6 k-points, spin-polarised, cell with vacuum): 5.0 h on 16 vCPUs (AMD EPYC).", "Together these used 282 vCPU-hours.", "These runs were for 3 cuts of its faces together."]}}